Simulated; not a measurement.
{"formula": "Sr2MnGaTe5", "space_group": "Cmc2_1", "property": "Bader charges", "method": {"name": "r²SCAN+rVV10, with Bader's analysis of the density", "program": "our DFT code", "known_error": "In our tests on over 100 crystals, our DFT code's and VASP's mean charges of an element differed by 0.01 e in the median, and by about 0.3 e at most, in perchlorates, where our DFT code's match a calculation with all the electrons."}, "notes": ["Sites are numbered by element in the order of the structure's list, and are given only where an element's atoms differ by 0.05 e or more.", "A Bader charge is not an oxidation state: in a salt it's usually smaller, and in an alloy it also counts how the atoms share the space.", "Our own script averages the atoms' charges, and gives any maximum of the density on a bond between two like atoms of a non-metal or metalloid to those atoms.", "Electrons between the atoms, as in an electride, count as an atom's unless the density has a maximum there.", "The values leave out spin–orbit coupling.", "The remaining notes are on the crystal's structure and ground state.", "r²SCAN+rVV10 can give a metal moments that are too large, or that the real one lacks, and can choose the wrong order."], "caution": "The crystal's structure or ground state is in some doubt; see the notes after the results.", "values": {"mean_charges_e": {"Sr": 1.48, "Mn": 0.97, "Ga": 0.69, "Te": -0.92}, "charges_of_unlike_sites_e": {"Te1": -0.71, "Te2": -0.96, "Te3": -0.68, "Te4": -1.25, "Te5": -1.03}, "mean_basin_volumes_Å3": {"Sr": 20.8, "Mn": 14.6, "Ga": 17.3, "Te": 42.7}}, "structure": {"cell": {"a": 4.248, "b": 20.368, "c": 13.264}, "sites": [["Sr", "4a", 0, 0.1109, 0], ["Sr", "4a", 0, 0.1178, 0.3648], ["Mn", "4a", 0, 0.2279, 0.631], ["Ga", "4a", 0, 0.4301, 0.2139], ["Te", "4a", 0, 0.0459, 0.6024], ["Te", "4a", 0, 0.2772, 0.9928], ["Te", "4a", 0, 0.3032, 0.2614], ["Te", "4a", 0, 0.3593, 0.678], ["Te", "4a", 0, 0.4894, 0.385]], "relaxed_in": "r²SCAN+rVV10", "starting_structure": "a calculated one from the Alexandria database"}, "ground_state": {"method": "r²SCAN+rVV10", "program": "our DFT code", "energy_above_hull_meV_per_atom": 70, "magnetic_order": "ferromagnetic", "kind_of_order_is_decided_in_this_method": false}, "notes_on_the_results": {"notes": ["The remaining notes are on the crystal's structure and ground state.", "The magnetic order is undecided, since the lowest states are too close to rank with confidence."]}, "run_times": {"this_property": ["Our DFT code, r²SCAN+rVV10 single point with Bader charges (18 atoms, 160 k-points, spin-polarised): 3.5 min on 16 vCPUs (AMD EPYC)."]}}